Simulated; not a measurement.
{"formula": "Y6AuTe3Se2", "space_group": "C2/m", "property": "plasma frequency and Fermi velocity", "method": {"name": "r²SCAN+rVV10", "program": "The DFT code and BoltzTraP2 26.3.1", "known_error": "In our tests on 28 metals, its plasma frequencies missed the measured ones by 13% in the median and were mostly too high, most of all in the magnets Fe and FeSn, at 1.7 and 2.6 times the measured."}, "notes": ["BoltzTraP2 interpolated the bands from 1459 irreducible k-points. The sums over the Fermi surface are at 300 K, without spin–orbit coupling. The plasma frequency is Drude's, unscreened. All electrons are taken to have one mean free path λ, which isn't calculated. Correlations that make electrons heavier are left out."], "values": {"plasma_frequency_eV": 2.36, "rms_fermi_velocity_1e5_m_per_s": 4.4, "resistivity_times_mean_free_path_1e-16_ohm_m2": 39.7, "lowest_plasma_frequency_eV": 2.29, "highest_plasma_frequency_eV": 2.43, "resistivity_times_mean_free_path_along_best_axis_1e-16_ohm_m2": 37.2, "resistivity_times_mean_free_path_along_worst_axis_1e-16_ohm_m2": 42.3}, "structure": {"cell": {"a": 7.313, "b": 12.62, "c": 7.405, "beta": 108.98}, "sites": [["Y", "4i", 0.2477, 0, 0.7732], ["Y", "8j", 0.2358, 0.1619, 0.2233], ["Au", "2a", 0, 0, 0], ["Te", "2d", 0, 0.5, 0.5], ["Te", "4h", 0, 0.1718, 0.5], ["Se", "4g", 0, 0.3347, 0]], "relaxed_in": "r²SCAN+rVV10", "starting_structure": "a calculated one from the Alexandria database"}, "ground_state": {"method": "r²SCAN+rVV10", "program": "dft", "energy_above_hull_meV_per_atom": 0, "magnetic_order": "none"}, "notes_on_the_results": {"notes": ["The plasma frequency is 2.43 eV at 3° from a, 2.36 along b and 2.29 at 3° from the normal to the ab plane, with a root mean square of 2.36. On their own k-mesh, these sums have 0.30 states per eV and atom at the Fermi level.", "The resistivity times λ is 37.2 × 10⁻¹⁶ Ω m² at 8° from a, 40.0 along b and 42.3 at 8° from the normal to the ab plane, with a harmonic mean of 39.7."]}, "run_times": {"this_property": ["r²SCAN+rVV10 single point with band energies, 7 runs (12 atoms, 160 k-points): from 16 s (bands at 77 k-points) to 76 s (bands at 1,459 k-points) on 16 vCPUs (AMD EPYC), summing to 4.1 min.", "BoltzTraP2, band interpolation and Boltzmann transport, 4 runs (12 atoms, 5 bands): from 3 s (77 irreducible k-points) to 10 s (1,459 irreducible k-points) on 4 vCPUs (AMD EPYC), summing to 20 s.", "Together these used 67 vCPU-minutes."]}}